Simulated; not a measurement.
{"step": "chd* → cyclo[CH2CHCHCHCHCH]* + H*", "abbreviations": {"chd": "1,3-cyclohexadiene, C6H8"}, "face": "Ru(10-11)", "about": "Part of a network of reactions for the thermal atomic layer deposition of Ru on itself. The slab was cut from the crystal at rev-vdW-DF2's lattice (a = 2.711, c = 4.276 Å), and is 6.5 Å thick, with its lowest 50% of atoms held. In rev-vdW-DF2 its surface energy is 10% above that of the lowest face that was tried, (0001). In rev-vdW-DF2's tests of this slab with Cl, CO and an adatom, a finer k-mesh than the energies' moved an energy of adsorption by up to 0.02 eV (1.0%), a wider cell (where the site was the same) by 0.008 eV (0.4%), and more held layers by 0.09 eV (4.8%), where the percentages are of those energies' mean size.", "method": "Plane-wave PAW DFT in our DFT code. rev-vdW-DF2 made the structures and vibrations, from starts that learned potentials proposed, and r²SCAN+rVV10, optB88-vdW and RPBE are single points on those structures. optB88-vdW is close kin to rev-vdW-DF2, so their agreement shows little, and RPBE has no dispersion, so it binds large fragments too weakly. A star marks what is adsorbed. Each fragment is alone in its cell on a clean face, where a film that grows is crowded and rough. Energies are electronic, with no zero-point energy unless they say so. The slab is Ru56, with its lowest 28 atoms held, in a cell of 0.93 nm² by 22.5 Å, with a dipole correction. Its k-mesh is 2×2 shifted for structures and 3×3 for energies, which are extrapolated from a Gaussian smearing of 0.2 eV. Each energy had a search for lower electronic states. rev-vdW-DF2's also tested for a magnet, and the other methods have spin only where it found one. Wavenumbers are with the slab held still, so by the reduced mass the stretch of a bond to one of its atoms is too low, by up to about half where that atom is much the lighter. Reactants and products are each at their lowest found, and apart, from runs that aren't among those timed here. Free molecules and solids were relaxed in rev-vdW-DF2 too, in cells and meshes of their own, and each method has one cutoff for them and the slab. Atoms count as bonded within 1.22 times the sum of their covalent radii plus 0.1 Å, and hollows of different stacking aren't told apart.", "search": "The learned potential PET-MAD began 18 scans and 40 guesses with the bonds half made, and refined the lowest, which it also tried at 24 other places. Another learned potential climbed from 32 copies of the lowest tops. DFT tried 3 of the lowest paths, and a lower one may exist. Moves between sites and conformers are taken to be faster than the step. One calculator jumped between all these structures, which is the likely cause of any warning on its trajectory's energy.", "known_errors": ["Against 15 barriers of small molecules on Ru, Rh, Ir and NiAl, derived from measurements (three are those of functionals that match molecular beams, one of them RPBE), the mean absolute error was 0.41 eV (46% of the mean size) in rev-vdW-DF2, 0.50 (55%) in r²SCAN+rVV10, 0.35 (39%) in optB88-vdW and 0.16 (18%) in RPBE. On average rev-vdW-DF2 put the 7 from the gas 0.56 eV (77%) too low, the 5 splittings on the surface 0.29 eV (31%) too low and the 3 recombinations 0.28 eV (22%) too high. In rev-vdW-DF2, 29 differences between them of over 0.2 eV (0.87 on average) were 58% off, and 86% had the right sign. So rev-vdW-DF2 missed our pass mark (0.2 eV and 25%, with differences under 50% off and 85% right in sign). RPBE met it. Trends between faces are barely tested. No measured case had a halogen, a precursor or a large ligand, or was on Mo or a silicide.", "A random 162 steps were searched again on PET-MAD alone, about three times as hard and from another seed. In rev-vdW-DF2 its top was over 0.1 eV lower (about 14% of a typical barrier) in 24, and that much higher in 11. Only 10 of the lower ones were converged saddles that lead to the products, and those were at most 0.5 eV lower.", "As a test of the program alone, VASP made r²SCAN+rVV10 single points on the same structures for 1099 steps of smaller fragments without spin. Its barriers differed from our DFT code's by a mean 0.004 eV (0.6% of their mean size), and by at most 0.03."], "outcome": "The top is a saddle that was converged on DFT's forces, with a negative curvature along its mode. DFT relaxations from its two sides gave the structures before and after it. Those could stop at 0.05 eV/Å, so either may be a shelf and no true minimum.", "top_above_the_reactants_eV": {"rev-vdW-DF2": -0.03, "r²SCAN+rVV10": 0.03, "optB88-vdW": -0.07, "RPBE": -0.15, "range": "0.18 eV, of values near zero (0.10 eV without RPBE)"}, "top_above_the_free_molecule_eV": {"rev-vdW-DF2": -2.76, "r²SCAN+rVV10": -3.15, "optB88-vdW": -2.56, "RPBE": -1.04, "range": "2.11 eV, 89% of their mean size (0.59 eV without RPBE)", "signs": "agree"}, "reaction_energy_eV": {"rev-vdW-DF2": -0.67, "r²SCAN+rVV10": -0.71, "optB88-vdW": -0.68, "RPBE": -0.65, "range": "0.06 eV, 9% of their mean size (0.04 eV without RPBE)", "signs": "agree"}, "rates": {"about": "By transition-state theory, at kT/h over the highest in free energy of the top and the two sides, with no tunnelling, diffusion or count of equivalent paths. Where two fragments meet, a constant is per site, and is to be multiplied by both coverages. The adsorbate's atoms vibrate harmonically on a rigid slab, with imaginary modes and those under 50 cm⁻¹ raised to that, which understates the entropy of what is loosely bound.", "°C": [200, 300, 400], "forward": "In every method its free energy only falls, so it's at the theory's ceiling of kT/h, about 1e13 per s.", "backward": {"rev-vdW-DF2_zero_point_change_to_the_top_eV": 0.04, "rev-vdW-DF2_prefactor_over_the_top_at_300_°C_per_s": "4.8e+12", "log10_rate_constant_per_s": {"rev-vdW-DF2": [4.3, 5.8, 6.8], "r²SCAN+rVV10": [3.9, 5.5, 6.6], "optB88-vdW": [4.2, 5.7, 6.8], "RPBE": [4.5, 6.0, 7.0], "range": [0.6, 0.5, 0.4], "range_without_RPBE": [0.4, 0.3, 0.2]}}, "from_the_gas": {"about": "Of an ideal gas that is trapped at every collision, and then either leaves or takes this step, on 15 sites a nm².", "collisions_per_site_and_s_at_10_Pa": [9000.0, 8200.0, 7600.0], "log10_chance_per_collision": {"rev-vdW-DF2": [0.0, 0.0, 0.0], "r²SCAN+rVV10": [0.0, 0.0, 0.0], "optB88-vdW": [0.0, 0.0, 0.0], "RPBE": [0.0, 0.0, 0.0], "range": [0.0, 0.0, 0.0], "range_without_RPBE": [0.0, 0.0, 0.0]}}}, "in_rev-vdW-DF2": {"apart": {"chd*": "C to 2 Ru (×2); H to 1 Ru (×2); C to 1 Ru (×2)", "cyclo[CH2CHCHCHCHCH]*": "C to 1 Ru (×5)", "H*": "H to 3 Ru"}, "along_the_path": {"before": {"eV_against_the_top_on_the_structures_mesh": -0.01, "parting_C10–H11_Å": 1.27, "bonded": "C to 1 Ru (×5); H to 1 Ru"}, "top": {"eV_against_the_top_on_the_structures_mesh": 0.0, "parting_C10–H11_Å": 1.39, "bonded": "C to 1 Ru (×5); H to 1 Ru"}, "after": {"eV_against_the_top_on_the_structures_mesh": -0.44, "parting_C10–H11_Å": 2.68, "bonded": "C to 1 Ru (×5); H to 3 Ru"}}, "at_the_top": {"bonds_to_the_slab_Å": {"C1–Ru(s)": [2.17], "C3–Ru(s)": [2.29], "C5–Ru(s)": [2.17], "C10–Ru(s)": [2.3], "H11–Ru(s)": [1.74], "C13–Ru(s)": [2.21]}, "own_bonds_Å": {"C1–C3": 1.46, "C3–C5": 1.43, "C5–C7": 1.51, "C7–C10": 1.52, "C10–H11": 1.39, "C1–C13": 1.47, "C10–C13": 1.46}, "bader_charge_e": -0.34, "bader_charges_e": {"C1": -0.11, "C3": -0.13, "C5": -0.12, "C7": 0.07, "C10": -0.07, "C13": -0.12}, "work_function_eV": {"clean": 5.2, "with_it": 4.17}, "d_band_centre_of_the_bonded_atoms_when_clean_eV": -1.38, "largest_move_of_a_slab_atom_Å": 0.15, "wavenumbers_cm-1": "476i 87 111 129 255 309 349 394 493 515 526 586 658 753 775 820 830 873 896 908 947 980 1047 1102 1116 1132 1179 1252 1283 1331 1352 1356 1385 1420 1692 2865 2942 2967 2983 2997 3022 3026", "structure_Å": "C1 0.00 0.00 1.90; H2 -1.03 -0.06 2.28; C3 0.67 1.29 2.00; H4 0.03 2.17 2.17; C5 2.07 1.38 2.27; H6 2.44 2.36 2.61; C7 2.77 0.20 2.90; H8 2.59 0.23 4.00; H9 3.86 0.27 2.75; C10 2.24 -1.13 2.39; H11 3.14 -1.35 1.35; H12 2.60 -2.00 2.95; C13 0.82 -1.21 2.04; H14 0.28 -2.12 2.32; Ru(s) -0.33 0.01 -0.25; Ru(s) 1.94 1.44 0.10; Ru(s) 1.91 -1.41 0.13"}}, "notes": ["No barrier was sought between the gas and its adsorbed state.", "In rev-vdW-DF2, optB88-vdW, RPBE the top lies below the reactants or the products, so the barrier is only the rise to the higher of those."], "run_times": ["a search for a fragment's poses with the learned potential PET-MAD (70 atoms): 495 s on 16 vCPUs (AMD EPYC).", "a search for a step's saddles with the learned potential PET-MAD (70 atoms): 314 s on 16 vCPUs (AMD EPYC).", "rev-vdW-DF2 search for a saddle and its ends in our DFT code, with the learned potential PET-MAD choosing the steps (70 atoms): 2,240 s on 16 vCPUs (Intel Xeon).", "rev-vdW-DF2 relaxation of a slab in our DFT code (56 atoms): 27 s on 16 vCPUs (AMD EPYC).", "rev-vdW-DF2 single point on a slab in our DFT code, with a search for lower electronic states, 3 runs (56 to 70 atoms): 19 to 218 s each on 16 vCPUs (AMD EPYC).", "r²SCAN+rVV10 single point on a slab in our DFT code, with a search for lower electronic states, 2 runs (56 to 70 atoms): 118 to 134 s each on 16 vCPUs (AMD EPYC).", "optB88-vdW single point on a slab in our DFT code, with a search for lower electronic states, 2 runs (56 to 70 atoms): 45 to 66 s each on 16 vCPUs (AMD EPYC, Intel Xeon).", "RPBE single point on a slab in our DFT code, with a search for lower electronic states, 2 runs (56 to 70 atoms): 32 to 65 s each on 16 vCPUs (AMD EPYC, Intel Xeon).", "searches for saddles and their ends with a learned potential, and not DFT (70 atoms): 18 s on one shared H100.", "rev-vdW-DF2 force constants of an adsorbate by finite differences in our DFT code, 3 runs (70 atoms): 269 to 449 s each on 16 vCPUs (AMD EPYC, Intel Xeon)."]}